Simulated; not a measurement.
{"formula": "PbSeO3", "space_group": "P2_1/m", "property": "relaxed structure and formation energy", "method": {"name": "r²SCAN", "program": "dft", "known_error": "On layered and molecular crystals in our tests, it missed measured formation enthalpies by 0.09 eV per atom on average, and without dispersion forces made volumes 4% too large. Its competing phases and elements may have used any of our builds. Put on one zero, their energies agreed within 0.13 meV per atom in nine of ten, but about one magnetic run in fifty ended in another state."}, "notes": ["A learned potential took the relaxation's first steps, and DFT finished it. No distortion of lower symmetry was looked for, except any that an order of spins or orbitals brings, so the crystal may be unstable against one.", "The values with spin–orbit coupling rest on a further run, with no atom moved. All the others leave it out. In our tests on four compounds of Pb, formation energies lay 0.12 eV per atom below measured enthalpies on average without the coupling, and 0.03 below with it.", "The hull is built from a list of measured and predicted phases of these elements, in the same method. Most of those were relaxed by a learned potential and then loosely by DFT, which in a few left the potential's cell as it was.", "Without spin–orbit coupling, which lowers free atoms of Tl, Pb, Bi and Po, the cohesive energy is too high.", "A label such as O1 counts that element's sites, in the structure's order.", "The formation energy is relative to fcc Pb, trigonal Se and O₂ molecules.", "The gap in r²SCAN is typically 20 to 30% too narrow, by our tests.", "With spin–orbit coupling a gap in r²SCAN is usually too narrow, so it needn't be nearer the real one than the gap without."], "caution": "Some of these results are doubtful; see the notes after them.", "structure": {"cell": {"a": 4.568, "b": 5.537, "c": 6.593, "beta": 106.62}, "sites": [["Pb", "2e", 0.1304, 0.25, 0.3019], ["Se", "2e", 0.4096, 0.25, 0.8393], ["O", "2e", 0.7917, 0.25, 0.8798], ["O", "4f", 0.2941, 0.0148, 0.6657]], "relaxed_in": "r²SCAN", "before_relaxation": {"source": "a measured one from the Crystallography Open Database", "space_group": "P2_1/m", "cell": {"a": 4.544, "b": 5.514, "c": 6.634, "beta": 106.55}, "sites": [["Pb", "2e", 0.1386, 0.25, 0.3011], ["Se", "2e", 0.4153, 0.25, 0.8366], ["O", "2e", 0.796, 0.25, 0.876], ["O", "4f", 0.301, 0.012, 0.662]]}}, "values": {"formation_energy_eV_per_atom": -1.117, "energy_above_hull_meV_per_atom": 0, "cohesive_energy_eV_per_atom": 3.89, "band_gap_eV": 3.45, "gap_is_direct": true, "least_direct_gap_eV": 3.45, "density_g_per_cm3": 6.95, "volume_Å3_per_atom": 15.98, "magnetic_order": "none", "formation_energy_with_spin_orbit_eV_per_atom": -1.045, "band_gap_with_spin_orbit_eV": 3.15, "least_direct_gap_with_spin_orbit_eV": 3.15, "dimensions_of_bonding": 2, "is_polar": false, "nearest_neighbours_Å": {"Se–O": 1.69, "Pb–O": 2.49}, "neighbours": {"Pb": "7 O at 2.49 to 2.96 Å [2 more O at 3.08 Å]", "Se": "3 O (1 at 1.69 and 2 at 1.71 Å) [SeO₃ trigonal pyramid]", "O1": "1 Se at 1.69 Å and 1 Pb at 2.77 Å (Se–O–Pb 114°)", "O2": "1 Se at 1.71 Å and 3 Pb (1 at 2.49, 1 at 2.64 and 1 at 2.96 Å)"}, "lowest_mixture_of_other_formulas": [{"formula": "PbSe2O5", "space_group": "P2_1/c", "share_of_atoms": 0.64, "formation_energy_eV_per_atom": -0.983, "structure_is_from": "the Materials Project"}, {"formula": "Pb3O2(SeO3)", "space_group": "Cmc2_1", "share_of_atoms": 0.36, "formation_energy_eV_per_atom": -1.196, "structure_is_from": "the Materials Project"}], "energy_above_that_mixture_meV_per_atom": -57}, "measured": ["Measured at an unlisted temperature: a = 4.544 Å, b = 5.514 Å, c = 6.634 Å and β = 106.55° (Pasero and Rotiroti, Neues Jahrbuch für Mineralogie, Monatshefte, page 145, 2003; COD 9009423). The relaxed volume is 0.3% larger. In the measured cell, the relaxed fractional coordinates put every atom within 0.05 Å of its measured place.", "Measured: band gap 3.17 eV.", "Measured: density 7.07 g/cm³ (molybdomenite, synthetic).", "Measured: density 7 g/cm³ (monoclinic, 298 K).", "Measured: density 7.12 g/cm³ (molybdomenite, monoclinic, X-ray density).", "Measured: formation enthalpy -127.3 kcal/mol, or -1.104 eV/atom (298 K).", "Measured: formation enthalpy -537.6 kJ/mol (monoclinic, 298 K).", "Measured: formation enthalpy -127.3 kcal/mol (298 K).", "Measured: volume 15.93 Å³/atom (diffraction).", "Measured: volume 16.00 Å³/atom (diffraction)."], "notes_on_the_results": {"notes": ["Through its 7 O, Pb shares edges with 6 Pb and 1 Se, and corners with 5 Se. Through its 3 O, Se shares an edge with 1 Pb, and corners with 5 Pb.", "The strongest bonds, judged by their lengths, form layers, and the shortest contact between those is Se–O at 2.91 Å. The longer bonds between the layers, of which the shortest is Pb–O at 2.96 Å, would make it count as three-dimensional if all were about 0.1 Å shorter, so calling it layered says little about how firmly the layers hold.", "Another structure of this formula, a measured one (COD 4002510) in space group P2_1/c, lies 1 meV per atom below the crystal, which counts as a tie, and has nearly the same volume.", "The relaxed crystal is itself among the listed phases, one from the Materials Project, and the Materials Project or the COD lists a sample in its space group.", "No moments survive from a start with parallel spins.", "The band gap is direct, at the zone-boundary point k = (0.5, 0, 0). Here k is in the reciprocal axes of the conventional cell."]}, "run_times": {"relaxation_and_ground_state": ["r²SCAN single point, 2 runs (10 atoms): 6 s (36 k-points) and 8 s (60 k-points, spin-polarised) on 4 vCPUs (AMD EPYC).", "r²SCAN relaxation (10 atoms, 60 k-points, 9 steps): 17 s on 4 vCPUs (AMD EPYC).", "r²SCAN relaxation (10 atoms, 240 k-points, 2 steps): 10 s on 16 vCPUs (AMD EPYC).", "r²SCAN single point with band energies (10 atoms, 60 k-points, bands at 130 k-points): 4 s on 16 vCPUs (AMD EPYC).", "r²SCAN single point with band energies (10 atoms, 60 k-points, bands at 31 k-points): 8 s on 4 vCPUs (AMD EPYC).", "r²SCAN+SOC single point with band energies, 2 runs (10 atoms, 36 k-points): 8 s (bands at 14 k-points) and 8 s (with a search for the band edges over many further k-points) on 16 vCPUs (AMD EPYC).", "Together these used 11 vCPU-minutes."]}}